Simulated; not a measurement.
{"formula": "ScRhGe", "space_group": "P-62m", "property": "surface energy and work function", "of": {"face": "(1 1 -2 1)", "terminations": ["2 Ge, with 2 Sc at 0.20 Å beneath it as cut", "RhGe, with Sc at 0.42 Å beneath it as cut"]}, "method": {"name": "r²SCAN on a slab", "program": "dft", "known_error": "In our r²SCAN tests, work functions were 0.2 eV too low on average and up to 0.7 (37 faces of 16 crystals), and five elements' mean surface energies within 21% of measurement; compounds' are untested."}, "notes": ["The surface stress is rough: in our test on one face of a metal, it went from 0.8 to 1.9 N/m with the mesh and the thickness.", "The cut breaks 15.3 Sc–Rh (2.95 to 3.10 Å), 11.9 Sc–Ge (2.77 to 2.80 Å), 8.5 Rh–Ge (2.51 to 2.57 Å), 6.8 Sc–Sc (3.46 Å) and 3.4 Rh–Rh (2.81 Å) bonds per nm², for the two new faces together.", "The slab's two sides differ, so its energy and stress are their means, and any pair of numbers is in the order of the terminations.", "The slab is bare and stoichiometric. A learned potential (PET-OMat) chose its cut and starting positions, from which r²SCAN relaxed it, with its middle held. A reconstruction may have been missed, and no other thickness was tried."], "values": {"mean_surface_energy_J_per_m2": 1.6, "work_function_eV": [4.1, 4.39], "mean_tensile_surface_stress_averaged_over_directions_N_per_m": 1.4, "outer_atoms_move_out_from_slab_middle_A": [{"Ge": -0.02}, {"Ge": 0.1, "Rh": -0.43}]}, "structure": {"cell": {"a": 6.664, "c": 3.837}, "sites": [["Sc", "3f", 0.4194, 0, 0], ["Rh", "3g", 0.7563, 0, 0.5], ["Ge", "1a", 0, 0, 0], ["Ge", "2d", "1/3", "2/3", 0.5]], "relaxed_in": "r²SCAN", "starting_structure": "a calculated one from the Materials Project", "slab": {"atoms": 45, "thickness_A": 12.6, "surface_cell": {"a": 7.69, "b": 7.69, "gamma": 97.3}}}, "ground_state": {"method": "r²SCAN", "program": "dft", "energy_above_hull_meV_per_atom": 0, "magnetic_order": "none"}, "run_times": {"this_property": ["The learned potential PET-OMat, first guess at the structure, which DFT may not use (9 atoms): 7 s on 4 vCPUs (AMD EPYC).", "The learned potential PET-OMat, screening and relaxations of candidate slabs, 3 runs (at most 112 atoms): from 33 s (1 face) to 6.0 min (11 faces) on 16 vCPUs (AMD EPYC), summing to 7.8 min.", "r²SCAN relaxation in a fixed cell, 3 runs (cell with vacuum, 6 steps): from 31 s (27 atoms, 36 k-points) to 2.2 min (45 atoms, 25 k-points) on 16 vCPUs (AMD EPYC), summing to 3.5 min.", "r²SCAN single point, 3 runs (cell with vacuum): from 19 s (27 atoms, 81 k-points) to 85 s (45 atoms, 64 k-points) on 16 vCPUs (AMD EPYC), summing to 2.5 min.", "r²SCAN single point, 3 runs (9 atoms): from 32 s (1,377 k-points) to 1.9 min (1,664 k-points) on 4 vCPUs (AMD EPYC), summing to 4.3 min.", "Together these used 4.0 vCPU-hours.", "These runs were for 3 cuts of its faces together."]}}